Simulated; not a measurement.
{"material": "AlN with Gd on 33.3% of the cation sites, as a (0001) film at +1% biaxial strain", "series": ["AlN with 16 X on cation sites, in a cell of 48 formula units, as a film at +1% strain: the element X changes", "AlN with n Gd on cation sites, in a cell of 48 formula units, as a film at +1% strain: the number n changes", "AlN with 16 Gd on cation sites, in a cell of 48 formula units, as a film: the strain changes"], "method": "Plane-wave PAW DFT in our DFT code, with static nuclei, in a neutral periodic cell of 48 formula units, Al32Gd16N48. Structures were searched with the learned potential PET-MAD, which also proposed the steps, and relaxed on r²SCAN+rVV10's forces at the k-point (¼, ¼, ¼). Values in r²SCAN, PBEsol and LDA are each relaxed again in that functional, on its own lattice, and HSE06's are single points on the r²SCAN+rVV10 structures. Energies, gaps and charges are taken on four k-points that include Γ, after a search for lower electronic states, which also tries spin in the main method, and in the others if the gap is narrow. A gap is between the last filled and the first empty level there, a defect's included. The smooth cutoff is centred at 570 eV, or 510 eV in HSE06. The film is a bulk cell with no surfaces, whose plane is held at this strain from the same composition's stress-free wurtzite phase (positive is tensile). Its height is free. The cations are in one fixed quasi-random arrangement. The 4f shell of Gd is held in the core. Coordinations are Hoppe's effective ones, with their weighted bond lengths. The layered structure is the wurtzite's own cell, relaxed with each column's mean buckling held at zero, so it needn't be a minimum. Two cells' levels are lined up by the mean electrostatic potential at their N atoms. There is no vibrational, surface or interface energy.", "known_errors": ["The checks against measurements give mean differences, for r²SCAN+rVV10 unless another method is named. Our marks were set beforehand. A value's is in brackets, and changes between compositions or stresses have to be within 50% of their size, with 80% going the right way.", "The lattice constant a, against AlScN and GaScN films: 0.8% off on 13 values (mark 1%); the changes are 31% off; 9 of 9 go the right way. This met our marks.", "The ratio c/a, against AlScN, AlBN, GaScN and ZnMgO films: 0.9% off on 20 values (mark 1.5%); the changes are 33% off; 12 of 12 go the right way. This met our marks.", "The HSE06 gap, against AlScN, AlBN, AlYN and ZnMgO films: 12% off on 13 values (mark 10%); the changes are 39% off; 7 of 8 go the right way. This missed our marks.", "The dopant's share past which rock salt is lower than wurtzite, against where it first appears in films: 33% off on 4 values (mark 25%). This missed our marks. It's 49% against 35 to 40% in AlScN, 37% against 58% in ZnMgO, and 19% against 30% in AlCrN.", "Other dopants weren't checked, nor the effects of vacancies or strain.", "VASP's r²SCAN+rVV10 differs by 1% on 7 energies (of 339 meV per formula unit on average).", "In undoped crystals, on 33 energies (of 350 meV per formula unit on average), the differences from the RPA are 3% for r²SCAN+rVV10, 5% for r²SCAN, 9% for PBEsol, 6% for LDA and 4% for HSE06.", "A doped cell's stress-free phases are searched twice, the second time harder. So a lower form may remain.", "Another quasi-random arrangement of the dopants changed 36 energies between phases by 5% on average, and 27 meV per formula unit at most."], "energy_over_the_wurtzite_phase_meV_per_formula_unit": {"layered hexagonal (held flat)": {"r²SCAN+rVV10": 327.1, "r²SCAN": 324.4, "PBEsol": 292.2, "LDA": 302.6, "HSE06": 323.6, "methods_agree_on_the_sign": "yes"}}, "lowest_of_these": {"r²SCAN+rVV10": "wurtzite", "r²SCAN": "wurtzite", "PBEsol": "wurtzite", "LDA": "wurtzite", "HSE06": "wurtzite"}, "changes": {"from": "AlN with Gd on 33.3% of the cation sites, as a (0001) film at 0% biaxial strain", "the layered hexagonal (held flat) phase's energy over the wurtzite phase's, in meV per formula unit": {"r²SCAN+rVV10": -48.8, "r²SCAN": -45.7, "PBEsol": -50.5, "LDA": -53.6, "HSE06": -46.3, "methods_agree_on_the_sign": "yes"}, "the wurtzite phase's gap, in eV": {"r²SCAN+rVV10": -0.09, "r²SCAN": -0.09, "PBEsol": -0.06, "LDA": -0.11, "HSE06": -0.08, "methods_agree_on_the_sign": "yes"}, "the wurtzite phase's last filled and first empty levels, in eV": {"HSE06": [0.02, -0.06]}}, "phases": {"wurtzite": {"search": "PET-MAD relaxed 17 starts, of which 17 kept this phase, and r²SCAN+rVV10 refined 1.", "r²SCAN+rVV10": {"a_A": 3.383, "c_A": 5.184, "c_over_a": 1.532, "mean_u": 0.394, "least_and_most_buckling_of_a_column_A": [0.22, 0.75], "volume_per_cation_site_A3": 25.7, "by_element": {"Al": {"coordination": 3.9, "bond_A": 1.931, "bader_charge_e": 2.48}, "Gd": {"coordination": 4.1, "bond_A": 2.268, "bader_charge_e": 1.86}, "N": {"coordination": 3.3, "bond_A": 1.975, "bader_charge_e": -2.27}}, "mean_stress_in_the_plane_GPa": 2.5}, "r²SCAN": {"a_A": 3.389, "c_A": 5.196}, "PBEsol": {"a_A": 3.388, "c_A": 5.165}, "LDA": {"a_A": 3.36, "c_A": 5.121}, "gap_eV": {"r²SCAN+rVV10": 2.86, "r²SCAN": 2.89, "PBEsol": 2.44, "LDA": 2.41, "HSE06": 3.6}}, "layered hexagonal (held flat)": {"r²SCAN+rVV10": {"a_A": 3.383, "c_A": 4.981, "c_over_a": 1.472, "mean_u": 0.5, "least_and_most_buckling_of_a_column_A": [0.0, 0.0], "volume_per_cation_site_A3": 24.69, "by_element": {"Al": {"coordination": 3.5, "bond_A": 1.872, "bader_charge_e": 2.48}, "Gd": {"coordination": 4.2, "bond_A": 2.237, "bader_charge_e": 1.85}, "N": {"coordination": 2.9, "bond_A": 1.906, "bader_charge_e": -2.27}}, "mean_stress_in_the_plane_GPa": -13.0}, "r²SCAN": {"a_A": 3.389, "c_A": 5.029}, "PBEsol": {"a_A": 3.388, "c_A": 4.903}, "LDA": {"a_A": 3.36, "c_A": 4.845}, "gap_eV": {"r²SCAN+rVV10": 1.73, "r²SCAN": 1.82, "PBEsol": 1.29, "LDA": 1.18, "HSE06": 2.51}, "last_filled_and_first_empty_levels'_shifts_from_the_wurtzite_phase_eV": {"HSE06": [0.66, -0.44]}}}, "r²SCAN+rVV10_structure_of_the_wurtzite_phase": {"cell_A": [[10.15, 0.0, 0.0], [0.0, 11.72, 0.0], [0.0, 0.0, 10.369]], "fractional_positions": {"Al": "0.9989 0.0181 0.9974; 0.1664 0.2407 0.0003; 0.9958 0.1556 0.2477; 0.9917 0.0143 0.5044; 0.1414 0.2576 0.5022; 0.9910 0.1725 0.7508; 0.1576 0.4112 0.7512; 0.9888 0.6773 0.2676; 0.1510 0.9311 0.2628; 0.9840 0.4950 0.5171; 0.9881 0.6717 0.7433; 0.1539 0.9231 0.7538; 0.3299 0.1686 0.2680; 0.5112 0.4040 0.2647; 0.5183 0.2478 0.4875; 0.3400 0.4931 0.0106; 0.5045 0.7424 0.9952; 0.5214 0.9210 0.2642; 0.5232 0.7507 0.5091; 0.5141 0.9057 0.7422; 0.8301 0.2437 0.9897; 0.6768 0.1555 0.2666; 0.6824 0.9953 0.5036; 0.8330 0.2478 0.5092; 0.6771 0.1607 0.7375; 0.8281 0.4108 0.7445; 0.6527 0.4952 0.9942; 0.8429 0.9232 0.2658; 0.6826 0.5021 0.5112; 0.8279 0.7506 0.5119; 0.6758 0.6674 0.7466; 0.8436 0.9261 0.7405", "Gd": "0.1541 0.4075 0.2334; 0.9883 0.4928 0.9736; 0.1463 0.7592 0.0059; 0.1519 0.7607 0.4933; 0.3390 0.9922 0.0063; 0.5080 0.2562 0.0157; 0.3445 0.0007 0.4839; 0.3255 0.1636 0.7312; 0.5098 0.4123 0.7364; 0.3434 0.6770 0.2379; 0.3302 0.4895 0.4836; 0.3361 0.6737 0.7513; 0.6732 0.0004 0.9958; 0.8301 0.4065 0.2523; 0.8207 0.7618 0.9889; 0.6743 0.6662 0.2490", "N": "0.9965 0.0023 0.1891; 0.1638 0.2171 0.1864; 0.9883 0.1708 0.4374; 0.1261 0.4114 0.4487; 0.0009 0.0133 0.6882; 0.1329 0.2609 0.6862; 0.9990 0.1775 0.9385; 0.1874 0.4017 0.9540; 0.9871 0.5335 0.1875; 0.1458 0.7684 0.2361; 0.9690 0.6520 0.4535; 0.1403 0.9451 0.4394; 0.9945 0.4989 0.7102; 0.1401 0.7639 0.7157; 0.9859 0.6689 0.9194; 0.1456 0.9399 0.9353; 0.3424 0.0015 0.2386; 0.5066 0.2382 0.2379; 0.3236 0.2004 0.4534; 0.5360 0.4094 0.4504; 0.3346 0.9680 0.7069; 0.5244 0.2295 0.6707; 0.3243 0.1726 0.9466; 0.4925 0.4321 0.9472; 0.3546 0.4789 0.2085; 0.5156 0.7826 0.1729; 0.3584 0.6834 0.4633; 0.5393 0.9028 0.4440; 0.3081 0.4881 0.6968; 0.5316 0.7530 0.6873; 0.3403 0.6566 0.9840; 0.5097 0.8869 0.9200; 0.6779 0.0007 0.2192; 0.8321 0.2219 0.1781; 0.6803 0.1596 0.4492; 0.8310 0.4103 0.4718; 0.6755 0.9977 0.6915; 0.8330 0.2478 0.6920; 0.6802 0.1735 0.9186; 0.7975 0.3998 0.9335; 0.6465 0.4817 0.1779; 0.8528 0.7717 0.2076; 0.6748 0.6626 0.4635; 0.8428 0.9173 0.4544; 0.6935 0.5135 0.6905; 0.8327 0.7583 0.6990; 0.6463 0.6496 0.9346; 0.8599 0.9391 0.9206"}}, "run_times": ["one phase's search with PET-MAD, and its r²SCAN+rVV10 relaxations in our DFT code (96 atoms): 196 s on 4 vCPUs (AMD EPYC).", "one phase's search with PET-MAD, and its r²SCAN+rVV10 relaxations in our DFT code (96 atoms): 197 s on 8 vCPUs (AMD EPYC).", "one phase's r²SCAN+rVV10 relaxations in our DFT code as a clamped film, with starts and steps from PET-MAD (96 atoms): 119 s on 8 vCPUs (AMD EPYC).", "one route's r²SCAN+rVV10 relaxations and elastic bands in our DFT code, with starts and steps from PET-MAD (96 atoms): 3,497 s on 8 vCPUs (Intel Xeon).", "r²SCAN+rVV10 single points in our DFT code, with a search for lower electronic states and Bader charges (96 atoms): 1,108 s on 8 vCPUs (Intel Xeon).", "the phases, bands and saddle relaxed again in r²SCAN, in our DFT code, with steps from PET-MAD (96 atoms): 784 s on 8 vCPUs (Intel Xeon).", "r²SCAN single points in our DFT code, with a search for lower electronic states (96 atoms): 236 s on 8 vCPUs (Intel Xeon).", "the phases, bands and saddle relaxed again in PBEsol, in our DFT code, with steps from PET-MAD (96 atoms): 600 s on 8 vCPUs (Intel Xeon).", "PBEsol single points in our DFT code, with a search for lower electronic states (96 atoms): 161 s on 8 vCPUs (Intel Xeon).", "the phases, bands and saddle relaxed again in LDA, in our DFT code, with steps from PET-MAD (96 atoms): 949 s on 8 vCPUs (Intel Xeon).", "LDA single points in our DFT code, with a search for lower electronic states (96 atoms): 111 s on 8 vCPUs (AMD EPYC).", "HSE06 single points in our DFT code, with a search for lower electronic states (96 atoms): 1,395 s on 16 vCPUs (Intel Xeon)."]}